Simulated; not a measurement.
{"what": "The passage of one Pt atom through graphene with no defect.", "series": ["Metals through graphene with no defect (the metal changes)", "Pt through graphene with no defect, under biaxial tension (the strain changes)", "Pt through openings in graphene (the opening changes)", "Pt through sheets with no defect (the sheet changes)"], "method": "Plane-wave PAW DFT in our DFT code, with a smooth cutoff about 570 eV, Gaussian smearing of 0.05 eV, a dipole correction and a search for lower electronic states at each minimum and top. Structures, and every value that names no other method, are from r²SCAN+rVV10 on a shifted 2×2 k-mesh, at its own lattice constant. The values of HSE06+rVV10, rev-vdW-DF2, RPBE are single points at those structures, and not their own minima or saddles. HSE06's rVV10 has our DFT code's own fitted damping. RPBE has no dispersion. Each value under energies includes the change that r²SCAN+rVV10 gave on a shifted 4×4 k-mesh. The periodic cell is neutral, with one guest, and the sheet free-standing, with no substrate, metal film or field. Energies are static, with no zero-point or thermal terms, and with collinear spin and no spin–orbit coupling.", "search": "The learned potential PET-MAD-S 1.6 proposed the structures: it dropped the atom on up to ten spots of each face (or of one, where they're alike) and put it at 16 random places in the sheet, all within 2.3 Å of the cell's middle, and relaxed 4 ways through, of which 1 had its minima relaxed in DFT. The minima and tops given here were then relaxed in r²SCAN+rVV10, with every atom free and the cell fixed, the tops by a climbing elastic band. The atom was also dropped on any of the usual sites that those lacked in r²SCAN+rVV10 itself. The path is the lowest over all those hops, which may be joined through copies by symmetry. Hops that looked far lower than the highest weren't climbed. No path was tried on which the atom stays behind in place of one of the sheet's, so a lower route may exist.", "lab_check": "The barriers are unchecked, as we found no measured one for a metal's passage through a known opening. Against related measurements, mostly on supported sheets or bulk crystals, r²SCAN+rVV10 missed two of our marks. Taking a top under the free atom's energy plus 0.3 eV as passable, it gave 4 of 5 reported outcomes (3 of them inferred with DFT's help), but not the only one that was blocked, Au at bilayer silica. For K on graphene it gave a binding 46% (0.46 eV) stronger, and a height just over 7% lower, than those on graphite, against marks of 25% and 7%. It met our marks on 6 bond lengths in graphene's holes (1.2% off on average; 4 are EXAFS fits of N-doped carbon powders) and on adatoms' sites and magnetism (5 of 6 right, but not Co's site).", "known_errors": "The search can miss a lower path or minimum. A second one, with other random starts and twice the effort, moved 5 of 58 random cases' barriers by over 0.1 eV: one down by 0.4 eV (53%), and four up by 8 to 14%. Another learned potential led DFT to a barrier over 0.1 eV lower in 2 of 27 (by 4 to 5%), and to such a deeper minimum in 1 of 28 (by 7% of its binding). Cells about twice as large moved 10 barriers by 0.05 eV on average (1.5% of their mean, but 45% of the smallest), and their binding energies by up to 7%, though the cases that depend most on the k-mesh weren't among them. In 4 cases VASP, on the same structures, differed by up to 0.02 eV in the barrier (at most 8%) and up to 0.13 eV in the binding energy (29% of that one).", "definitions": "A minimum counts if the guest has pulled none of the sheet's atoms from its place, or else only where no other was found. A landing is the lowest such one that an atom dropped from that side relaxed into, which can lie within the sheet, or at which the proposed paths stopped at over 0.5 Å from the middle on that side, if the way from there has the same top. A barrier is the path's top over that landing, so it leaves out the energy to get away again afterwards. The binding energy is the free atom's and the empty sheet's, less that of the deepest minimum that counts, which needn't lie on the path. A height is over the sheet's middle plane, as that lies about the atom. The solid metal is fcc Pt.", "empty_sheet": {"cell": "C72", "unstrained_lattice_constant_A": 2.455, "faces_are_alike": true, "widest_straight_channel_radius_to_the_nuclei_A": 1.42, "buckling_A": 0.02, "cell_moment_muB": {"r²SCAN+rVV10": 0.0, "HSE06+rVV10": 0.0, "rev-vdW-DF2": 0.0, "RPBE": 0.0}, "work_function_of_the_upper_face_eV": 4.26}, "free_atom_moment_muB": {"r²SCAN+rVV10": 2.0, "HSE06+rVV10": 2.0, "rev-vdW-DF2": 2.0, "RPBE": 2.0}, "energies": {"barrier_from_above_eV": {"r²SCAN+rVV10": 9.12, "HSE06+rVV10": 9.92, "rev-vdW-DF2": 8.66, "RPBE": 8.42}, "binding_energy_eV": {"r²SCAN+rVV10": 1.75, "HSE06+rVV10": 1.6, "rev-vdW-DF2": 1.86, "RPBE": 1.09}, "top_over_the_free_atom_eV": {"r²SCAN+rVV10": 7.37, "HSE06+rVV10": 8.32, "rev-vdW-DF2": 6.8, "RPBE": 7.33}, "deepest_minimum_over_the_solid_metal_eV": {"r²SCAN+rVV10": 4.36}, "top_over_the_solid_metal_eV": {"r²SCAN+rVV10": 13.48}}, "agreement": {"barrier_from_above": "The 4 functionals span 1.50 eV (16% of r²SCAN+rVV10's value), and agree on the sign.", "binding_energy": "The 4 functionals span 0.77 eV (44% of r²SCAN+rVV10's value), and agree on the sign.", "top_over_the_free_atom": "The 4 functionals span 1.52 eV (21% of r²SCAN+rVV10's value), and agree on the sign."}, "rates": {"about": "log₁₀ of the passages a second of an atom at the upper landing, by Arrhenius's law with an assumed, and not calculated, attempt frequency of 10¹³ per second. It leaves out getting away on the far side, and the atom's leaving by easier ways.", "at_100_C": {"r²SCAN+rVV10": -110.2, "HSE06+rVV10": -121.0, "rev-vdW-DF2": -104.0, "RPBE": -100.7, "spread_in_decades": 20.3}, "at_400_C": {"r²SCAN+rVV10": -55.3, "HSE06+rVV10": -61.3, "rev-vdW-DF2": -51.8, "RPBE": -50.0, "spread_in_decades": 11.2}}, "landing_from_above": {"height_A": 2.08, "nearest_neighbours_A": {"C": [2.07, 2.07]}, "guest_hirshfeld_moment_muB": 0.0, "guest_bader_charge_e": 0.02, "largest_move_of_a_sheet_atom_A": 0.32, "cell_moment_muB": {"r²SCAN+rVV10": 0.0, "HSE06+rVV10": 0.0, "rev-vdW-DF2": 0.0, "RPBE": 0.0}, "work_function_of_the_upper_face_eV": 4.15}, "top_of_the_path": {"height_A": -0.77, "nearest_neighbours_A": {"C": [1.91, 2.01, 2.02, 2.03]}, "guest_hirshfeld_moment_muB": 0.11, "guest_bader_charge_e": 0.43, "sheet_bonds_opened": ["C–C from 1.42 to 3.49 Å", "C–C from 1.42 to 3.07 Å"], "largest_move_of_a_sheet_atom_A": 2.53, "cell_moment_muB": {"r²SCAN+rVV10": 0.95, "HSE06+rVV10": 0.0, "rev-vdW-DF2": 0.34, "RPBE": 0.33}, "about_the_moments": "On the finer k-mesh r²SCAN+rVV10 gives the cell 0.26 μB, so these moments, and the splitting of any levels, come partly from the coarser one.", "work_function_of_the_upper_face_eV": 4.65, "energy_of_bending_the_sheet_alone_eV": 14.46}, "path": {"about": "From above to below, in r²SCAN+rVV10, without the finer mesh. Energies count from the landing from above, and the images' include the smearing's entropy.", "steps": [{"minimum_eV": 0.0, "height_A": 2.08, "nearest_neighbours_A": {"C": [2.07, 2.07]}}, {"hop": "climbed", "top_eV": 7.01, "images_height_A": [2.08, 2.04, 1.87, 1.84, 1.12], "images_eV": [0.01, 0.2, 1.87, 7.01, 6.76], "images_cell_moment_muB": [0, 0, 0, 0, 0]}, {"minimum_eV": 6.76, "height_A": 1.12, "nearest_neighbours_A": {"C": [1.98, 1.98, 2.28, 2.29]}}, {"hop": "climbed", "top_eV": 9.16, "images_height_A": [1.12, 0.44, -0.77, -1.14, -1.22], "images_eV": [6.76, 7.14, 9.19, 7.71, 7.64], "images_cell_moment_muB": [0, 0, 0, 0, 0]}, {"minimum_eV": 7.64, "height_A": -1.22, "nearest_neighbours_A": {"C": [1.92, 1.92, 1.99, 1.99]}}, {"hop": "climbed", "top_eV": 7.87, "images_height_A": [-1.22, -1.53, -1.98, -2.13, -2.1, -2.06, -2.08], "images_eV": [7.64, 7.87, 3.69, 0.66, 0.11, 0.03, 0.01], "images_cell_moment_muB": [0, 0, 0, 0, 0, 0, 0]}, {"minimum_eV": 0.0, "height_A": -2.08, "nearest_neighbours_A": {"C": [2.07, 2.07]}}]}, "structures": {"about": "Cartesian positions in Å, from r²SCAN+rVV10, of the guest and of 24 of the sheet's atoms about its way.", "cell": [[14.728, 0.0, 0.0], [-7.364, 12.755, 0.0], [0.0, 0.0, 14.0]], "empty": ["C 0.00 1.42 0.00", "C 1.23 0.71 0.01", "C -1.23 3.54 0.00", "C 0.00 2.83 0.00", "C 2.45 -2.83 0.00", "C 1.23 -0.71 0.01", "C 2.45 -1.42 0.01", "C 2.45 1.42 0.01", "C 3.68 0.71 0.01", "C 1.23 3.54 0.00", "C 2.45 2.83 0.01", "C 3.68 -0.71 0.01", "C -3.68 0.71 0.00", "C -2.45 -2.83 0.00", "C -1.23 -3.54 0.00", "C -3.68 -0.71 0.00", "C -2.45 -1.42 0.00", "C -2.45 1.42 0.00", "C -1.23 0.71 0.00", "C -2.45 2.83 -0.01", "C 0.00 -2.83 0.01", "C 1.23 -3.54 0.00", "C -1.23 -0.71 0.00", "C 0.00 -1.42 0.01"], "landing_from_above": ["Pt 0.61 -1.06 2.26", "C 0.00 1.42 0.06", "C 1.23 0.73 0.16", "C -1.23 3.54 -0.06", "C 0.00 2.84 -0.01", "C 2.46 -2.83 0.08", "C 1.24 -0.70 0.33", "C 2.48 -1.43 0.16", "C 2.46 1.43 0.08", "C 3.69 0.71 0.08", "C 1.23 3.55 -0.01", "C 2.46 2.84 0.02", "C 3.69 -0.71 0.09", "C -3.68 0.71 -0.03", "C -2.46 -2.84 0.06", "C -1.23 -3.55 0.08", "C -3.69 -0.71 0.00", "C -2.46 -1.41 0.07", "C -2.46 1.42 -0.02", "C -1.23 0.71 0.06", "C -2.46 2.84 -0.06", "C 0.00 -2.86 0.15", "C 1.22 -3.55 0.07", "C -1.25 -0.70 0.15", "C -0.02 -1.43 0.32"], "top_of_the_path": ["Pt -0.10 -0.60 -1.39", "C 0.09 1.56 0.20", "C 1.34 0.86 0.33", "C -1.21 3.59 0.25", "C 0.03 2.93 0.44", "C 2.40 -2.76 -0.40", "C 1.37 -0.42 -0.18", "C 2.46 -1.31 -0.14", "C 2.54 1.50 0.59", "C 3.74 0.75 0.44", "C 1.26 3.62 0.64", "C 2.51 2.92 0.69", "C 3.70 -0.65 0.17", "C -3.60 0.68 -0.49", "C -2.58 -2.99 -0.55", "C -1.33 -3.67 -0.55", "C -3.72 -0.76 -0.64", "C -2.74 -1.70 -1.15", "C -2.33 1.42 -0.35", "C -1.00 0.90 -0.40", "C -2.39 2.84 -0.03", "C -0.13 -3.10 -1.15", "C 1.19 -3.55 -0.67", "C -1.74 -1.56 -2.09", "C -0.66 -2.35 -2.25"]}, "run_times": ["relaxation with r²SCAN+rVV10 in our DFT code (2 atoms): 4 s on 8 vCPUs (AMD EPYC).", "starting structures, relaxed by the learned potential PET-MAD-S 1.6 (72 atoms): 62 s on 4 vCPUs (AMD EPYC).", "r²SCAN+rVV10 relaxations in our DFT code, with searches for lower electronic states, 8 runs (72 to 73 atoms): 69 to 544 s each on 16 vCPUs (AMD EPYC).", "a search for resting places and paths, by the learned potential PET-MAD-S 1.6 (73 atoms): 707 s on 8 vCPUs (Intel Xeon).", "r²SCAN+rVV10 climbing elastic band in our DFT code, with a search for lower electronic states at its top, 3 runs (73 atoms): 790 to 867 s each on 16 vCPUs (AMD EPYC, Intel Xeon).", "single points in our DFT code, with searches for lower electronic states, by r²SCAN+rVV10, rev-vdW-DF2, RPBE, 4 runs (1 to 73 atoms): 229 to 757 s each on 16 vCPUs (AMD EPYC, Intel Xeon).", "HSE06+rVV10 single point in our DFT code, started from r²SCAN+rVV10's, with searches for lower electronic states, 4 runs (1 to 73 atoms): 33 to 45 s each on one H200.", "single points in our DFT code, with searches for lower electronic states, by r²SCAN+rVV10 (72 atoms): 239 s on 16 vCPUs (AMD EPYC).", "r²SCAN+rVV10 relaxation of the solid metal in our DFT code (1 atoms): 10 s on 8 vCPUs (AMD EPYC)."]}